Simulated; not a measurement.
{"formula": "IrTaO4", "space_group": "I4_1md", "property": "elastic stiffness", "method": {"name": "r²SCAN, from the stresses under strains of about 1% with the atoms relaxed, at 0 K", "program": "dft", "known_error": "In our tests of r²SCAN on semiconductors and insulators without moments, the bulk modulus was typically 6% from the measured one (167 crystals), and the shear modulus 4%, mostly too high (57)."}, "notes": ["The constants are the independent ones, in Voigt's notation, with x along a and y in the plane of a and b.", "The first three moduli are a polycrystal's, as Hill's means of Reuss's and Voigt's bounds, and they give the sound speeds and the Debye temperature. The hydrostatic bulk modulus is a single crystal's, in the limit of zero pressure. The minimum conductivity is Cahill's estimate of what vibrations alone would carry in the same solid fully disordered, at high temperature, and isn't the crystal's.", "An elastically stable crystal can still have unstable vibrations.", "The values leave out spin–orbit coupling.", "The remaining notes are on the crystal's structure and ground state.", "In our tests on compounds of Rh, Ir, Pd, Pt or Au with oxygen or a halogen, the gap in r²SCAN was typically 30 to 50% narrower than HSE06's, which may itself be too wide.", "With spin–orbit coupling a gap in r²SCAN is usually too narrow, so it needn't be nearer the real one than the gap without."], "caution": "Some of these results are doubtful; see the notes after them.", "structure": {"cell": {"a": 6.756, "c": 5.97}, "sites": [["Ir", "4a", 0, 0, 0], ["Ta", "4a", 0, 0, 0.4809], ["O", "8b", 0, 0.1978, 0.7387], ["O", "8b", 0, 0.2054, 0.2591]], "relaxed_in": "r²SCAN", "starting_structure": "a calculated one from the Alexandria database"}, "values": {"bulk_modulus_GPa": 265, "shear_modulus_GPa": 87.5, "young_modulus_GPa": 236, "poisson_ratio": 0.35, "elastically_stable": true, "elastic_constants_GPa": {"C11": 554, "C12": 35.7, "C13": 213, "C33": 356, "C44": 88.7, "C66": 28.6}, "density_g_per_cm3": 10.7, "hydrostatic_bulk_modulus_GPa": 265, "bulk_modulus_bounds_GPa": [265, 265], "shear_modulus_bounds_GPa": [66.9, 108], "universal_anisotropy_index": 3.1, "bulk_over_shear_modulus": 3.03, "young_moduli_along_x_y_z_GPa": [408, 408, 203], "linear_compressibilities_along_x_y_z_per_TPa": [1.2, 1.2, 1.38], "longitudinal_sound_speed_km_per_s": 5.98, "transverse_sound_speed_km_per_s": 2.87, "mean_sound_speed_km_per_s": 3.22, "debye_temperature_K": 427, "minimum_lattice_thermal_conductivity_W_per_m_K": 1.3}, "ground_state": {"method": "r²SCAN", "program": "dft", "energy_above_hull_meV_per_atom": 95, "magnetic_order": "none"}, "notes_on_the_results": {"notes": ["The crystal is so anisotropic that its polycrystal's shear modulus, and what follows from that, is only a rough guide."]}, "run_times": {"this_property": ["r²SCAN relaxation in a fixed cell for the elastic constants, 5 runs (12 atoms, 5×5×5 k-mesh): from 10 s (2 steps) to 51 s (7 steps) on 4 vCPUs, summing to 2.1 min."]}}